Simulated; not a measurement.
{"formula": "MgZn2(AsO4)2", "space_group": "P2_1/c", "property": "point defect", "of": {"defect": "Li on Zn's site"}, "method": {"name": "HSE06 supercell at one k-point, with the atoms held where r²SCAN left them after a search in PBEsol, and corrected for its size", "program": "VASP 6.6.1, with our DFT code for the band gap and the permittivities, and pydefect 0.10.1 for the correction", "known_error": "Only two deep acceptors' levels were checked, which were 0.06 and 0.13 eV deeper than measured; it binds localised holes less deeply than our study in r²SCAN, by up to 2 eV in the widest gaps."}, "notes": ["Charges from +1 to −1 were calculated, in a supercell of 78 atoms whose images lie 9.9 Å apart. There, at one mean-value k-point, away from Γ, VASP relaxed ten defect structures with PBEsol, and then, with r²SCAN, the best at each charge that the defect held. A relaxation stops, often at its first step in the second functional, once it is predicted to gain under 4 meV more in the first or 8 meV in the second, and that gain is counted. One that runs out of steps may have up to 50 meV left. The size correction (after Kumagai and Oba) uses a static permittivity of 6.4 to 8.3 by axis.", "Only the nearest neighbours are listed, so longer bonds may be left out.", "The remaining notes are on the crystal's structure and ground state.", "The gap in r²SCAN is typically 20 to 30% too narrow, by our tests."], "caution": "Some of these results are doubtful; see the notes after them.", "structure": {"cell": {"a": 5.296, "b": 8.401, "c": 8.871, "beta": 119.76}, "sites": [["Mg", "2a", 0, 0, 0], ["Zn", "4e", 0.0175, 0.1388, 0.6127], ["As", "4e", 0.3536, 0.6939, 0.3062], ["O", "4e", 0.1762, 0.6278, 0.7436], ["O", "4e", 0.2132, 0.5668, 0.1357], ["O", "4e", 0.2753, 0.6365, 0.4595], ["O", "4e", 0.2847, 0.1982, 0.1155]], "relaxed_in": "r²SCAN", "starting_structure": "a calculated one from the Materials Project"}, "values": {"host_band_gap_eV": 4.89, "stable_charges": [0, -1], "further_charges_may_be_stable": true, "transition_levels": [{"charges": "0/-1", "above_valence_band_eV": 0.84, "below_conduction_band_eV": 4.05}]}, "ground_state": {"method": "r²SCAN", "program": "our DFT code", "energy_above_hull_meV_per_atom": 0, "magnetic_order": "none"}, "notes_on_the_results": {"notes": ["VASP then ran HSE06 on two of the defect's structures and on the perfect cell, with the atoms held. Those are the states that were stable in r²SCAN or might become so, and the hybrid hasn't tested any other charge. The valence-band top is the perfect cell's highest level, moved by r²SCAN's step from its k-point to the true top, and the gap of 4.9 eV is HSE06's by our DFT code.", "As the Fermi level rises through the gap, the defect's charge goes from 0 to −1. (0/−1) lies 0.84 eV above the valence-band top and 4.05 eV below the conduction-band bottom. No positive state was found to be stable in the gap (but no starting structure put a second hole into the first one's distortion).", "Counting from the valence-band top, the study from r²SCAN's energies, in the same gap, has (0/−1) at 1.53 eV. That study's energy at a charge of 0 isn't plain r²SCAN's, whose self-interaction tends to spread a carrier. The trapped hole's energy is taken from its orbital, as calculated in the same structure without that carrier.", "At a charge of −1, it has 5 O at 1.92 to 2.44 Å, where Zn had 5 O at 1.96 to 2.32 Å. At a charge of 0, with one unpaired electron and 72% of the atoms' spin on one O, it has 4 O at 1.86 to 2.03 Å, where Zn had 5 O at 1.96 to 2.32 Å (of which 1 O is now 2.59 Å away).", "At a charge of 0, HSE06 leaves a force of 0.7 eV/Å, net of any in the perfect cell, on an atom, so that state might gain up to some tenths of an eV by relaxing. With self-interaction taken out, the study in r²SCAN traps a hole 1.53 eV from the valence-band top, at a charge of 0. Methods can differ by half an eV or more on such a carrier, even on one structure.", "HSE06 often makes so wide a gap too narrow, by a few tenths of an eV or, in the widest, by over 2 eV, so levels may lie further from one edge or both than is given, and one just inside the true gap may be missed."]}, "run_times": {"this_property": ["Our DFT code, r²SCAN single point (26 atoms, 36 k-points): 28 s on 4 vCPUs (Intel Xeon).", "Our DFT code, HSE06 single point with band energies (26 atoms, 20 k-points, bands at 4 k-points): 2.4 min on 16 vCPUs (Intel Xeon).", "Our DFT code, r²SCAN single point with band energies (26 atoms, 60 k-points, bands at 4 k-points): 6 s on 16 vCPUs (AMD EPYC).", "Our DFT code, r²SCAN DFPT Γ-point phonons, permittivity and Born charges with their ground state (26 atoms, 36 k-points, further k-points of its own for the field's response): 1.9 min on 16 vCPUs (Intel Xeon).", "pydefect, finite-size charge corrections, 18 runs: 2 to 4 s each on 4 vCPUs (AMD EPYC), summing to 49 s.", "Its runs, timed or not, include those on the perfect crystal, and the semilocal search for the defect's structures."]}}